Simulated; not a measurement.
{"formula": "Y2C", "space_group": "Fd-3m", "property": "plasma frequency and Fermi velocity", "method": {"name": "r²SCAN", "program": "The DFT code and BoltzTraP2 26.3.1", "known_error": "In our tests on 28 metals, its plasma frequencies missed the measured ones by 13% in the median and were mostly too high, most of all in the magnets Fe and FeSn, at 1.7 and 2.6 times the measured."}, "notes": ["BoltzTraP2 interpolated the bands from 35 irreducible k-points. The sums over the Fermi surface are at 300 K, without spin–orbit coupling. The plasma frequency is Drude's, unscreened. All electrons are taken to have one mean free path λ, which isn't calculated. Correlations that make electrons heavier are left out.", "These are the figures of the magnetic order that is given, and can change much with that order."], "caution": "The crystal's structure or ground state is in some doubt; see the notes after the results.", "values": {"plasma_frequency_eV": 2.15, "rms_fermi_velocity_1e5_m_per_s": 2.59, "resistivity_times_mean_free_path_1e-16_ohm_m2": 29.0, "spin_polarisation_of_current_percent": 9}, "structure": {"origin_choice": 2, "cell": {"a": 10.341}, "sites": [["Y", "32e", 0.2402, 0.2402, 0.2402], ["C", "16c", 0, 0, 0]], "relaxed_in": "r²SCAN", "starting_structure": "a calculated one from the Alexandria database"}, "ground_state": {"method": "r²SCAN", "program": "dft", "energy_above_hull_meV_per_atom": 17, "magnetic_order": "ferromagnetic"}, "notes_on_the_results": {"notes": ["The mean plasma frequency is 1.59 eV for the majority spin and 1.45 eV for the minority spin, which add in squares. In these sums the two spins have 0.35 and 0.26 states per eV and atom, with root-mean-square velocities of 2.52 and 2.68 × 10⁵ m/s. With one relaxation time, the current's spin polarisation is 9%, in favour of the majority spin.", "The remaining notes are on the crystal's structure and ground state.", "The crystal lies 17 meV per atom above another structure of this formula, a measured one (COD 1531888) in space group R-3m.", "DFT often gives a metal weak moments that the real one lacks, so this one's may not be real."]}, "run_times": {"this_property": ["r²SCAN single point with band energies, 3 runs (12 atoms, 7×7×7 k-mesh, spin-polarised): from 13 s (bands at 35 k-points) to 32 s (bands at 320 k-points) on 16 vCPUs (AMD EPYC), summing to 59 s.", "BoltzTraP2, band interpolation and Boltzmann transport, 2 runs (12 atoms, 11 bands): 4 s (35 irreducible k-points) and 5 s (20 irreducible k-points) on 4 vCPUs (AMD EPYC).", "Together these used 16 vCPU-minutes."]}}